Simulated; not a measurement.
{"formula": "Zr4GaGe7", "space_group": "I-4m2", "property": "orbital make-up of the electronic states", "method": {"name": "r²SCAN, with Löwdin's projections of the states", "program": "our DFT code", "known_error": "In our tests on 61 crystals, our DFT code and VASP agreed within 0.05 eV on a centre and 1 point on a share nine times in ten, but another choice of orbitals often changes a share by 10 to 60% of itself, and typically moves a centre by 0.1 eV, or by 0.3 for an early metal's d and 0.7 for a metal's p."}, "notes": ["Our DFT code projects the states on free atoms' orbitals, made orthogonal by Löwdin's method, and our own script averages over energy, so counts and shares are approximate.", "A shell's centre is the mean energy of the middle 80% of its filled states, over all its element's atoms, and its marks are the means around their 10% and 90% points. Its count includes its share of the bonds, so a formally empty shell has one too.", "Energies are from the Fermi level, and states are counted down to −17 eV. A shell may have gaps between its marks, so its centre is a mean and needn't be a level. Weight in a distant band can pull a mark far out, and the centre too.", "Densities of states are of both spins, and are converged to about 5%, except beside narrow peaks and in dips. Those at the Fermi level are averaged over about 0.1 eV, so beside a steep edge they take in its tail.", "The rest of the states lies in shells that aren't named, such as most elements' outer s, or in no orbital, as between the atoms. Most metals' empty p shells aren't projected on, so their neighbours' counts and shares take in part of that weight."], "structure": {"cell": {"a": 3.796, "c": 30.21}, "sites": [["Zr", "4e", 0, 0, 0.1778], ["Zr", "4f", 0, 0.5, 0.0736], ["Ga", "2a", 0, 0, 0], ["Ge", "2b", 0, 0, 0.5], ["Ge", "2c", 0, 0.5, 0.25], ["Ge", "2d", 0, 0.5, 0.75], ["Ge", "4e", 0, 0, 0.3471], ["Ge", "4f", 0, 0.5, 0.5934]], "relaxed_in": "r²SCAN", "starting_structure": "a calculated one, made by putting other elements into a structure from the Materials Project or the Crystallography Open Database and relaxing it with the learned potential PET-OMat"}, "values": {"filled_shells": {"Zr 4d": {"electrons_per_atom": 3.2, "centre_eV": -2.58, "lower_mark_eV": -7.4, "upper_mark_eV": -0.7}, "Ga 4s": {"electrons_per_atom": 1.1, "centre_eV": -6.42, "lower_mark_eV": -10.4, "upper_mark_eV": -2.8}, "Ga 4p": {"electrons_per_atom": 2.1, "centre_eV": -3.69, "lower_mark_eV": -9.8, "upper_mark_eV": -0.9}, "Ge 4s": {"electrons_per_atom": 1.3, "centre_eV": -8.9, "lower_mark_eV": -11.5, "upper_mark_eV": -4.3}, "Ge 4p": {"electrons_per_atom": 2.7, "centre_eV": -3.5, "lower_mark_eV": -8.1, "upper_mark_eV": -1.4}}, "states_at_the_fermi_level_per_eV_per_atom": 0.23, "mean_states_per_eV_per_atom_in_ranges_from_the_fermi_level": {"−1.5 to 0 eV": 0.38, "−0.3 to 0 eV": 0.21, "0 to 0.3 eV": 0.21, "0 to 1.5 eV": 0.37}, "shares_at_the_fermi_level_percent": {"Zr 4d": 58, "Ge 4p": 29, "Ga 4p": 6, "Ge 4s": 4, "the rest": 3}, "states_at_the_fermi_level_per_eV_per_atom_of_its_element": {"Zr 4d": 0.4, "Ga 4s": 0.011, "Ga 4p": 0.15, "Ge 4s": 0.018, "Ge 4p": 0.12}}, "ground_state": {"method": "r²SCAN", "program": "our DFT code", "energy_above_hull_meV_per_atom": 0, "magnetic_order": "none"}, "notes_on_the_results": {"notes": ["Within 1.5 eV of the Fermi level the density of states, per eV and atom and averaged over about 0.1 eV, is highest (0.60) at −1.25 eV. Within 1.5 eV of the Fermi level it is lowest (0.11) at +0.35 eV."]}, "run_times": {"this_property": ["Our DFT code, r²SCAN single point with density of states (12 atoms, 10×10×10 k-mesh, 17×17×17 k-mesh for the density of states): 86 s on 16 vCPUs (AMD EPYC)."]}}